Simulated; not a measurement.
{"material": "Pm-3m PrCd(110) on P6/mmm TaB₂(10-11)", "family": "joints between two conductors", "design": {"substrate": "TaB2", "film": "PrCd", "fit": 1}, "method": "One abrupt interface between two stoichiometric slabs in vacuum, at 0 K, with the film strained to the substrate. Indices are on the axes of each space group's standard setting. Each crystal was relaxed beforehand in r²SCAN+rVV10 in VASP. The learned potential PET-MAD ranked its faces and endings, and with D3 chose the arrangement, and but for magnetic metals and some other magnets set the film's thinning and inner displacements and each slab's far face, which DFT holds as they are. r²SCAN+rVV10 in our DFT code (PAW, 480 eV, dipole correction) relaxed up to 6 Å on each side of the interface, and the same atoms of each slab alone, for up to three pairs of endings. The values are those of the pair with the highest work of separation less the cost of its two cuts, which is the potential's less what the bare slabs gain in DFT.", "check_against_measurements": {"summary": "The works were compared with published values for 30 pairs. The 6 pairs of solid elements, whose values rest on estimated surface energies, were 0.27 J/m² off (root mean square), but the 24 of a metal on a carbide, nitride or boride, mostly measured as liquid drops and then raised by 28% (the median by which the solid metals' calculated surface energies exceed their liquids' measured surface tensions), were 1.3 J/m² too high on average, and their differences hardly beat predicting none (1.15 against 1.26 J/m²). The work functions of 41 faces, nearly all of elements, were 0.31 eV off, and 0.11 eV too low on average. Works between other compounds, and the distance, are unchecked. About a fifth of the library was added after this comparison: most of its magnets, ordered alloys and semimetals, every crystal of over 24 atoms, and those with Pr, Nd or a noble gas.", "properties": {"work of separation": {"bar": "missed, with an error in a change of 1.18 J/m², against a bar of 0.45 and 1.44 for predicting no change", "least_change_taken_as_resolved": "1.45 J/m²"}, "contact potential": {"bar": "missed, with an error in a change of 0.41 eV, against a bar of 0.30 and 0.82 for predicting no change", "least_change_taken_as_resolved": "0.45 eV"}}}, "warnings": ["The 4f electrons of Pr are held in the core, as for a trivalent atom, by pslibrary's PAW files with an added f projector that was set by agreement with VASP.", "Nothing tests how far the two crystals would react in time, or whether this interface could be grown. Other faces, endings or oxygen contents can give very different values."], "caution": "Some of these results are doubtful; see the notes after them.", "substrate": {"formula": "TaB2", "space_group": "P6/mmm", "lattice_lengths_A": [3.082, 3.082, 3.31], "face": "(10-11)", "cells_in_the_ending": 1, "outer_planes_before_relaxing": "B, Ta at 0.3 Å, B at 0.7 Å, B at 2.1 Å", "on_the_relaxed_bare_face": "each element's outermost atom lies at a depth of 0.0 Å for B and 0.4 Å for Ta", "bare_work_function_eV": 4.5}, "film": {"formula": "PrCd", "space_group": "Pm-3m", "lattice_lengths_A": [3.85, 3.85, 3.85], "face": "(110)", "cells_in_the_ending": 1, "outer_planes_before_relaxing": "PrCd, PrCd at 2.7 Å", "on_the_relaxed_bare_face": "each element's outermost atom lies at a depth of 0.0 Å for Pr and 0.5 Å for Cd", "note": "The lattice lengths are the unstrained crystal's, and the bare levels the strained film's.", "bare_work_function_eV": 3.19}, "fit": "4 cells of PrCd(110) on 6 of TaB₂(10-11), with [1-1-2] along [2-1-1-3], in 78.6 Å² and 148 atoms; the film is strained by −1.9% and −4.3% in the plane and +3.4% along its normal", "values": {"work_of_separation_J_per_m2": 2.45, "shortest_distance_across_A": 2.48, "contact_potential_eV": -1.31}, "standard_errors": {}, "definitions": {"work_of_separation_J_per_m2": "The energy to part the interface into two relaxed slabs, with the film still strained.", "shortest_distance_across_A": "The shortest distance between an atom of the substrate and one of the film.", "contact_potential_eV": "The film's work function less the substrate's, on the bare faces that join."}, "search": ["the learned potential PET-MAD, with D3's dispersion, relaxed 32 placings, and has a work of separation of 2.64 J/m² for this one", "TaB₂ ends, before relaxing and in one cell of its face, in B, Ta at 0.3 Å, B at 0.7 Å, B at 2.1 Å", "PrCd ends, before relaxing and in one cell of its face, in PrCd, PrCd at 2.7 Å", "the potential has no spin, and was given La in place of Pr"], "other_endings": [], "bonding": "shortest distance across 2.48 Å (Cd–B, the film's atom first); contacts within 1.17 times their covalent radii and 0.7 Å of both atoms' shortest: Cd–B 5.1 per nm² at 2.48–2.58 Å, Pr–B 14.0 per nm² at 2.58–3.26 Å, Cd–Ta 5.1 per nm² at 2.89–3.11 Å, Pr–Ta 5.1 per nm² at 3.08–3.49 Å", "structure": {"cell_A": [[-3.082, -8.505, 0.0], [9.246, 0.0, 0.0], [0.0, 0.0, 38.4]], "symbols": "B Ta B B Ta B B Ta B B Ta B B Ta B B Ta B B Ta B B Ta B B Ta B B Ta B B Ta B B Ta B B Ta B B Ta B B Ta B B Ta B B Ta B B Ta B B Ta B B Ta B B Ta B B Ta B B Ta B B Ta B B Ta B B Ta B B Ta B B Ta B B Ta B B Ta B B Ta B B Ta B B Ta B B Ta B B Ta B B Ta B Pr Cd Pr Cd Pr Cd Pr Cd Pr Cd Pr Cd Pr Cd Pr Cd Pr Cd Pr Cd Pr Cd Pr Cd Pr Cd Pr Cd Pr Cd Pr Cd Pr Cd Pr Cd Pr Cd Pr Cd", "substrate_atoms": 108, "positions_from_the_learned_potential_A": [[7.71, -2.41, 6.72], [0.0, -4.19, 7.13], [0.0, -1.76, 7.0], [0.0, -0.67, 8.77], [7.71, -2.48, 9.12], [7.71, -0.07, 9.44], [0.0, -3.18, 10.84], [0.0, -0.77, 11.18], [7.7, -2.62, 11.53], [7.7, -1.5, 12.91], [0.0, -3.35, 13.25], [0.0, -0.95, 13.61], [7.71, -4.06, 14.97], [7.72, -1.66, 15.34], [0.01, -3.48, 15.68], [0.02, -2.38, 17.23], [7.68, -4.19, 17.29], [7.72, -1.76, 17.8], [1.54, -2.41, 6.72], [3.08, -4.19, 7.13], [3.08, -1.76, 7.0], [3.08, -0.67, 8.77], [1.54, -2.48, 9.12], [1.54, -0.07, 9.44], [3.08, -3.18, 10.84], [3.08, -0.77, 11.18], [1.54, -2.62, 11.53], [1.54, -1.5, 12.91], [3.08, -3.35, 13.25], [3.08, -0.95, 13.61], [1.54, -4.06, 14.98], [1.54, -1.66, 15.36], [3.1, -3.48, 15.66], [3.09, -2.36, 17.19], [1.6, -4.2, 17.3], [1.56, -1.81, 17.83], [6.17, -6.67, 6.72], [-1.54, -8.45, 7.13], [-1.54, -6.01, 7.0], [-1.54, -4.92, 8.77], [6.17, -6.73, 9.12], [6.16, -4.33, 9.44], [-1.54, -7.43, 10.84], [-1.54, -5.02, 11.18], [6.16, -6.87, 11.53], [6.16, -5.76, 12.91], [-1.54, -7.6, 13.25], [-1.54, -5.2, 13.6], [6.16, -8.32, 14.99], [6.16, -5.92, 15.32], [-1.54, -7.73, 15.67], [-1.55, -6.6, 17.18], [6.17, -8.44, 17.32], [6.13, -6.02, 17.66], [4.62, -2.41, 6.72], [6.17, -4.19, 7.13], [6.17, -1.76, 7.0], [6.17, -0.67, 8.77], [4.62, -2.48, 9.12], [4.62, -0.07, 9.44], [6.16, -3.18, 10.84], [6.16, -0.77, 11.18], [4.62, -2.62, 11.53], [4.62, -1.5, 12.91], [6.16, -3.35, 13.24], [6.17, -0.95, 13.6], [4.63, -4.07, 14.99], [4.61, -1.66, 15.31], [6.17, -3.48, 15.65], [6.18, -2.36, 17.16], [4.64, -4.19, 17.34], [4.64, -1.77, 17.62], [0.0, -6.67, 6.72], [1.54, -8.45, 7.13], [1.54, -6.01, 7.0], [1.54, -4.92, 8.77], [0.0, -6.73, 9.12], [0.0, -4.33, 9.44], [1.54, -7.43, 10.84], [1.54, -5.02, 11.18], [0.0, -6.87, 11.53], [-0.0, -5.76, 12.91], [1.54, -7.61, 13.25], [1.54, -5.2, 13.61], [-0.01, -8.31, 14.99], [-0.01, -5.9, 15.35], [1.52, -7.72, 15.67], [1.53, -6.6, 17.17], [-0.02, -8.42, 17.34], [-0.02, -5.98, 17.8], [3.08, -6.67, 6.72], [4.62, -8.45, 7.13], [4.62, -6.01, 7.0], [4.62, -4.92, 8.77], [3.08, -6.73, 9.12], [3.08, -4.33, 9.44], [4.62, -7.43, 10.84], [4.62, -5.02, 11.18], [3.08, -6.87, 11.53], [3.08, -5.76, 12.91], [4.62, -7.6, 13.25], [4.62, -5.2, 13.6], [3.08, -8.32, 14.98], [3.08, -5.92, 15.33], [4.61, -7.75, 15.68], [4.6, -6.65, 17.24], [3.03, -8.47, 17.31], [3.08, -6.06, 17.76], [3.76, -1.73, 31.68], [6.84, -2.79, 31.19], [5.3, -3.85, 28.47], [5.3, -0.66, 28.95], [3.75, -1.72, 25.75], [6.84, -2.78, 25.75], [5.16, -3.91, 22.72], [5.28, -0.69, 22.93], [3.68, -1.74, 20.01], [6.56, -2.81, 19.81], [0.68, -3.86, 31.68], [3.76, -4.92, 31.19], [2.21, -5.98, 28.47], [2.22, -2.79, 28.95], [0.67, -3.84, 25.75], [3.75, -4.91, 25.75], [2.12, -6.01, 22.87], [2.11, -2.79, 22.92], [0.3, -3.66, 19.97], [3.42, -4.88, 20.0], [3.76, -8.11, 31.68], [0.68, -0.67, 31.19], [8.38, -1.73, 28.47], [5.3, -7.04, 28.95], [3.75, -8.09, 25.75], [0.67, -0.65, 25.75], [8.29, -1.71, 22.85], [5.33, -7.02, 23.05], [4.18, -7.93, 20.08], [0.89, -0.61, 20.08], [6.85, -5.98, 31.68], [0.68, -7.04, 31.19], [-0.87, -8.1, 28.47], [-0.86, -4.91, 28.95], [6.84, -5.97, 25.75], [0.67, -7.03, 25.75], [-0.84, -8.08, 22.93], [-0.94, -4.86, 23.04], [-2.0, -6.04, 20.0], [1.08, -7.0, 19.86]], "relaxed_positions_A": [[7.71, -2.41, 6.72], [0.0, -4.19, 7.13], [0.0, -1.76, 7.0], [0.0, -0.67, 8.77], [7.71, -2.48, 9.12], [7.71, -0.07, 9.44], [0.0, -3.18, 10.84], [0.0, -0.77, 11.18], [7.7, -2.62, 11.53], [7.7, -1.5, 12.91], [-0.0, -3.34, 13.25], [0.0, -0.93, 13.61], [7.7, -4.04, 14.99], [7.7, -1.65, 15.33], [0.0, -3.47, 15.7], [0.0, -2.37, 17.26], [7.68, -4.16, 17.3], [7.7, -1.76, 17.82], [1.54, -2.41, 6.72], [3.08, -4.19, 7.13], [3.08, -1.76, 7.0], [3.08, -0.67, 8.77], [1.54, -2.48, 9.12], [1.54, -0.07, 9.44], [3.08, -3.18, 10.84], [3.08, -0.77, 11.18], [1.54, -2.62, 11.53], [1.54, -1.5, 12.91], [3.07, -3.35, 13.25], [3.07, -0.94, 13.61], [1.54, -4.05, 15.0], [1.54, -1.65, 15.36], [3.09, -3.48, 15.68], [3.08, -2.34, 17.2], [1.59, -4.19, 17.31], [1.55, -1.8, 17.84], [6.17, -6.67, 6.72], [-1.54, -8.45, 7.13], [-1.54, -6.01, 7.0], [-1.54, -4.92, 8.77], [6.17, -6.73, 9.12], [6.16, -4.33, 9.44], [-1.54, -7.43, 10.84], [-1.54, -5.02, 11.18], [6.16, -6.87, 11.53], [6.16, -5.76, 12.91], [-1.55, -7.6, 13.25], [-1.54, -5.19, 13.61], [6.15, -8.31, 15.0], [6.16, -5.91, 15.32], [-1.55, -7.73, 15.69], [-1.56, -6.58, 17.2], [6.15, -8.42, 17.33], [6.14, -5.99, 17.65], [4.62, -2.41, 6.72], [6.17, -4.19, 7.13], [6.17, -1.76, 7.0], [6.17, -0.67, 8.77], [4.62, -2.48, 9.12], [4.62, -0.07, 9.44], [6.16, -3.18, 10.84], [6.16, -0.77, 11.18], [4.62, -2.62, 11.53], [4.62, -1.5, 12.91], [6.16, -3.35, 13.25], [6.17, -0.93, 13.61], [4.62, -4.06, 15.01], [4.6, -1.65, 15.31], [6.16, -3.47, 15.66], [6.17, -2.35, 17.18], [4.63, -4.18, 17.35], [4.63, -1.75, 17.64], [0.0, -6.67, 6.72], [1.54, -8.45, 7.13], [1.54, -6.01, 7.0], [1.54, -4.92, 8.77], [0.0, -6.73, 9.12], [0.0, -4.33, 9.44], [1.54, -7.43, 10.84], [1.54, -5.02, 11.18], [0.0, -6.87, 11.53], [0.0, -5.76, 12.91], [1.53, -7.6, 13.25], [1.54, -5.19, 13.61], [-0.02, -8.3, 15.01], [-0.01, -5.89, 15.35], [1.51, -7.71, 15.67], [1.52, -6.59, 17.2], [-0.03, -8.41, 17.35], [-0.03, -5.97, 17.84], [3.08, -6.67, 6.72], [4.62, -8.45, 7.13], [4.62, -6.01, 7.0], [4.62, -4.92, 8.77], [3.08, -6.73, 9.12], [3.08, -4.33, 9.44], [4.62, -7.43, 10.84], [4.62, -5.02, 11.18], [3.08, -6.87, 11.53], [3.08, -5.76, 12.91], [4.61, -7.6, 13.24], [4.62, -5.19, 13.6], [3.06, -8.31, 15.0], [3.08, -5.92, 15.32], [4.61, -7.74, 15.69], [4.6, -6.64, 17.27], [3.02, -8.45, 17.3], [3.07, -6.06, 17.78], [3.74, -1.74, 31.57], [6.82, -2.8, 31.08], [5.27, -3.86, 28.36], [5.27, -0.67, 28.84], [3.72, -1.72, 25.65], [6.81, -2.79, 25.65], [5.24, -3.89, 22.69], [5.27, -0.66, 22.95], [3.68, -1.82, 20.07], [6.58, -2.89, 19.83], [0.65, -3.86, 31.57], [3.73, -4.92, 31.08], [2.18, -5.98, 28.36], [2.19, -2.79, 28.84], [0.64, -3.85, 25.65], [3.72, -4.91, 25.65], [2.15, -5.97, 22.83], [2.17, -2.81, 22.97], [0.33, -3.63, 20.07], [3.37, -4.97, 19.99], [3.74, -8.11, 31.57], [0.65, -0.67, 31.08], [8.35, -1.73, 28.36], [5.27, -7.04, 28.84], [3.72, -8.1, 25.65], [0.64, -0.66, 25.65], [8.31, -1.75, 22.79], [5.3, -7.04, 23.02], [4.14, -8.09, 20.16], [0.93, -0.6, 19.98], [6.82, -5.99, 31.57], [0.65, -7.05, 31.08], [-0.9, -8.11, 28.36], [-0.89, -4.92, 28.84], [6.81, -5.97, 25.65], [0.64, -7.04, 25.65], [-0.87, -8.11, 22.84], [-0.91, -4.91, 23.03], [-2.09, -6.09, 20.02], [1.02, -7.05, 19.94]], "largest_force_eV_per_A": 0.048}, "notes_on_the_results": {"warnings": ["In the joined cell, through much of the slab of PrCd, some distances between neighbours have changed by about 0.3 Å beyond any strain, so it may no longer have the structure that is named."]}, "run_times": ["structure search with the learned potential PET-MAD and D3 (148 atoms): 296 s on 16 vCPUs (AMD EPYC).", "r²SCAN+rVV10 relaxation of a slab in our DFT code, 3 runs (40 to 148 atoms): 62 to 413 s each on 16 vCPUs (AMD EPYC, Intel Xeon).", "r²SCAN+rVV10 single point of a slab in our DFT code, 3 runs (40 to 148 atoms): 57 to 387 s each on 16 vCPUs (AMD EPYC, Intel Xeon)."]}